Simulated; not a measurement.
{"formula": "Y2VO5", "space_group": "C2/c", "property": "relaxed structure and formation energy", "method": {"name": "r²SCAN+U (U = 1 eV on V)", "program": "dft", "known_error": "On oxides and halides with a U in our tests, it missed measured formation enthalpies by 0.03 eV per atom and volumes by 1% on average. Its competing phases and elements may have used one too. Put on one zero, their energies agreed within 0.13 meV per atom in nine of ten, but about one magnetic run in fifty ended in another state."}, "notes": ["The hull is built from a list of measured and predicted phases of these elements, in the same method. Most of those were relaxed by a learned potential and then loosely by DFT, which in a few left the potential's cell as it was.", "The energies of the metals with a U, and of O₂, F₂ and Cl₂, each have a shift that is fitted to measured formation enthalpies.", "A label such as Y1 counts that element's sites, in the structure's order.", "The formation energy is relative to hcp Y (ferromagnetic in r²SCAN, unlike the real metal; the moments lower that metal by about 40 meV per Y atom), V's fitted energy and O₂'s fitted energy.", "Our list of phases has no other structure of this formula, so none was compared.", "In our tests on six oxides and oxyhalides of Ti or V with one d electron, the gap in r²SCAN with a U was 0.1 to 0.7 eV too narrow in three, but about 0.8 too wide in the three whose measured gaps are only 0.1 to 0.2 eV.", "r²SCAN+U can choose the wrong magnetic order, or give one to a crystal that really has none.", "A U can give moments to a compound with one d electron that really has none, as it does the metal SrVO₃, and VO₂, whose ions really pair."], "caution": "Some of these results are doubtful; see the notes after them.", "structure": {"cell": {"a": 15.083, "b": 6.828, "c": 10.261, "beta": 121.76}, "sites": [["Y", "8f", 0.0326, 0.2396, 0.4558], ["Y", "8f", 0.1339, 0.1418, 0.8328], ["V", "8f", 0.1856, 0.4037, 0.3102], ["O", "8f", 0.0202, 0.1036, 0.903], ["O", "8f", 0.0781, 0.515, 0.1473], ["O", "8f", 0.1115, 0.191, 0.3084], ["O", "8f", 0.194, 0.1595, 0.6675], ["O", "8f", 0.2064, 0.4299, 0.9577]], "relaxed_in": "r²SCAN+U (U = 1 eV on V)", "before_relaxation": {"source": "a calculated one from the Materials Project", "space_group": "C2/c", "cell": {"a": 15.389, "b": 6.889, "c": 10.571, "beta": 122.49}, "sites": [["Y", "8f", 0.0325, 0.2435, 0.4626], ["Y", "8f", 0.1345, 0.1269, 0.8371], ["V", "8f", 0.1897, 0.4043, 0.3156], ["O", "8f", 0.0163, 0.0996, 0.8973], ["O", "8f", 0.0866, 0.4913, 0.1319], ["O", "8f", 0.1141, 0.2034, 0.3271], ["O", "8f", 0.193, 0.1465, 0.6779], ["O", "8f", 0.2019, 0.4236, 0.9522]]}}, "values": {"formation_energy_eV_per_atom": -3.404, "energy_above_hull_meV_per_atom": 68, "band_gap_eV": 1.17, "gap_is_direct": false, "least_direct_gap_eV": 1.2, "density_g_per_cm3": 4.57, "volume_Å3_per_atom": 14.04, "magnetic_order": "ferromagnetic", "kind_of_order_is_decided_in_this_method": false, "net_moment_μB_per_formula_unit": 1.0, "dimensions_of_bonding": 3, "is_polar": false, "nearest_neighbours_Å": {"V–O": 1.76, "Y–O": 2.19}, "neighbours": {"Y1": "7 O at 2.19 to 2.45 Å", "Y2": "7 O (6 at 2.20 to 2.32 and 1 at 2.85 Å)", "V": "4 O at 1.76 to 1.83 Å [VO₄ tetrahedron, angles 95 to 127°]", "O1": "4 Y at 2.19 to 2.39 Å", "O2": "1 V at 1.77 Å and 3 Y (1 at 2.36, 1 at 2.39 and 1 at 2.85 Å)", "O3": "1 V at 1.83 Å and 3 Y (1 at 2.29, 1 at 2.39 and 1 at 2.45 Å)", "O4 and O5": "1 V at 1.76 to 1.78 Å and 2 Y at 2.28 to 2.32 Å"}, "shortest_distances_of_other_pairs_Å": {"Y–V": 3.17, "Y–Y": 3.39, "V–V": 3.92}, "lowest_mixture_of_other_formulas": [{"formula": "YVO4", "space_group": "I4_1/amd", "share_of_atoms": 0.375, "formation_energy_eV_per_atom": -3.222, "structure_is_from": "the Materials Project"}, {"formula": "Y2O3", "space_group": "Ia-3", "share_of_atoms": 0.312, "formation_energy_eV_per_atom": -3.96, "structure_is_from": "the Materials Project"}, {"formula": "YVO3", "space_group": "Pnma", "share_of_atoms": 0.312, "formation_energy_eV_per_atom": -3.285}], "energy_above_that_mixture_meV_per_atom": 68}, "notes_on_the_results": {"notes": ["DFT reaches this structure both by itself and after a learned potential has taken the relaxation's first steps. No distortion of lower symmetry was looked for, except any that an order of spins or orbitals brings, so the crystal may be unstable against one.", "Another state ties with parallel spins, which are shown by convention.", "The lowest orders that were compared lie within 1 meV per magnetic atom of each other, so in this method the crystal would order only below about 10 K, if at all, unless other pairs of spins couple more strongly.", "Through its 7 O, Y1 shares a face with 1 Y, edges with 5 Y and 1 V, and corners with 2 Y and 3 V. Through its 7 O, Y2 shares a face with 1 Y, edges with 4 Y and 1 V, and corners with 2 Y and 3 V. Through its 4 O, V shares edges with 2 Y, and corners with 6 Y.", "The relaxed crystal is itself among the listed phases, one from the Materials Project, and the Materials Project or the COD lists a sample in its space group.", "The magnetic order is undecided, since the lowest states are too close to rank with confidence.", "The gap depends on the order: in r²SCAN+U and on the same k-points, another state, with opposed spins and no net moment, has a gap that is 0.10 eV wider.", "Occupations of the d shells' natural orbitals, out of 1 for each spin, with U = 1 eV on V: V, majority 0.98, 0.34, 0.28 × 2, 0.24 and minority 0.30, 0.26 × 2, 0.20, 0.14.", "The electrons with a U may settle in several states, and this is the lowest that a search found in this cell.", "The band gap is indirect, from a point near k = (0, 0.5, 0) to the zone-boundary point k = (1, 0, 0). Both edges of the gap belong to the majority spin. The least direct gap within one spin lies at a point near k = (0, 0.62, 0). Here k is in the reciprocal axes of the conventional cell."]}, "run_times": {"relaxation_and_ground_state": ["The learned potential PET-OMat, first guess at the structure, which DFT may not use (32 atoms): 8 s on 4 vCPUs (Intel Xeon).", "r²SCAN+U single point, 8 runs (32 atoms): from 9 s (24 k-points, light settings) to 87 s (96 k-points, spin-polarised) on 4 vCPUs, summing to 5.5 min.", "r²SCAN+U single point, 13 runs (spin-polarised): from 10 s (32 atoms, 24 k-points, light settings) to 74 s (32 atoms, 96 k-points) on 16 vCPUs (AMD EPYC), summing to 6.6 min.", "r²SCAN+U search for the lowest filling of the orbitals, 3 runs (32 atoms, 12 k-points, spin-polarised, light settings): 24 s to 4.2 min each on 4 vCPUs, summing to 8.2 min.", "r²SCAN+U relaxation (32 atoms, 24 k-points, spin-polarised, 8 steps): 58 s on 4 vCPUs (AMD EPYC 9R45).", "r²SCAN+U relaxation (32 atoms, 16 k-points, spin-polarised, 20 steps): 51 s on 16 vCPUs (AMD EPYC).", "r²SCAN+U single point with band energies, 2 runs (32 atoms, 96 k-points, spin-polarised): 28 s (bands at 32 k-points) and 40 s (bands at 69 k-points) on 16 vCPUs (AMD EPYC).", "r²SCAN+U single point with band energies (32 atoms, 96 k-points, bands at 17 k-points, spin-polarised): 4 s on one H100 GPU.", "Together these used 3.3 vCPU-hours and 4 s of an H100."]}}